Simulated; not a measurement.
{"material": "amorphous SiO₂/largely crystalline HfO₂ with an oxide layer of 50% Mo and 50% Yb", "family": "dipole layers between amorphous silica and largely crystalline hafnia", "design": {"dopant": "Yb", "codopant": "Mo", "share": 50}, "added_cations_1e14_per_cm2": {"Mo": 3.63, "Yb": 3.63}, "method": "Learned potentials made this structure. NEP89 quenched the two films, and PET-MAD relaxed them, and then, with every mass set to 25 u, melted the middle of the stack at 5000 K, held it at 3200 K for 4.5 ps, cooled it to 1400 K in 9 ps and then to 100 K, and relaxed it. r²SCAN in VASP at 420 eV (PAW, Γ point, dipole correction) then relaxed it for up to 12 steps, towards 0.12 eV/Å. Atoms tagged 0 stayed where the potentials put them, and those tagged 2 moved as one body. A threshold shift is the vacuum step of a blank, which is the same stack with a layer of HfO₂, less this stack's. The learned potential is poor for open 4f shells, so it melted Lu in place of Yb, and only the DFT relaxation tells the two apart. There Yb is trivalent, with its 4f electrons held in the core, so their levels are left out of the gap. Our DFT code has no PAW file of Eu, Gd or Yb with 4f in the core, so VASP calculated these cells. The undoped ones are our DFT code's.", "check_against_measurements": "This method missed its check: for six elements, differences between mean shifts were 0.32 V off, where 0.25 was allowed and predicting no change gives 0.44. That supports a large change's direction, and not its size. The other quantities are unchecked. No measured shift was compared for Mo. No measured shift was compared for Yb.", "limits": "There is no silicon channel, gate metal or fixed charge, and the layer was put at the interface by hand. The potentials have no explicit long-range electrostatics. PET-MAD's energies favour large dipoles more than r²SCAN's do, so it probably exaggerates differences between layers. The slab's free faces can set its gap. The melt's height is fixed by an assumed volume for each oxide, which the added thickness mostly repeats.", "note": "This is one small glass. Its step scatters from glass to glass by 0.6 to 1.2 V, depending on the layer, so only the mean of many is a prediction. A state's shares are of its weight inside VASP's PAW spheres, and another division would give other shares.", "zero_of_the_shifts": "The blank only adds HfO₂ to HfO₂, which should shift nothing, yet its vacuum step lies 0.26 ± 0.05 V from that of the stack with no layer, for an unknown cause. So the zero of these shifts is unsure by about that much, and those from the blank were mostly more negative than the measured ones. This layer's mean shift is negative from the blank and positive from the stack with no layer, so the calculation doesn't show which way it moves a threshold.", "threshold_shift_of_all_cells_V": {"mean": -0.118, "standard_error": 0.078, "cells": 128, "mean_from_the_stack_with_no_layer": 0.147}, "r2SCAN": {"vacuum_step_hafnia_less_silica_eV": -1.063, "slab_gap_eV": 1.649, "highest_filled_state_shares": {"Si": 0.0, "O": 0.94, "Hf": 0.06, "Mo": 0.0, "Yb": 0.0}, "lowest_empty_state_shares": {"Si": 0.0, "O": 0.22, "Hf": 0.01, "Mo": 0.69, "Yb": 0.07}, "threshold_shift_V": -0.721, "largest_force_left_eV_per_angstrom": 0.072, "dopants": {"Mo": {"effective_coordination_number": 4.31, "oxygen_bond_angstrom": 1.814, "share_of_its_oxygens_on_Si": 0.17, "share_of_its_oxygens_on_Hf": 0.44}, "Yb": {"effective_coordination_number": 5.28, "oxygen_bond_angstrom": 2.198, "share_of_its_oxygens_on_Si": 0.52, "share_of_its_oxygens_on_Hf": 0.38}}, "Si_O_Si_bridges": 39, "oxygens_on_one_Si": 18, "O_O_bonds": 0}, "structure_from_the_learned_potentials": {"cell_angstrom": [10.5, 10.5, 30.0], "elements": "Si Si Si O O Si O Si O O O O O Si O Si O Si O O O Si O O Si O O O O O Si Si Si O Si Si O Si O O O O Si O Si O O O O O Si Si O O O Si Si O O O Si O O Si O O O O O O O O O O Hf O Hf Hf Hf O O Hf O O O O O O Hf Hf O Hf Hf O O Hf Hf O O Hf Hf Hf O O O Hf O Hf O Hf Hf O O O O O Hf O O Hf O O O O O O O O O O Hf O O O O O Hf O O Hf O O O Hf O O O O O O Mo Mo O Mo Yb O O O O O Yb Yb Yb Mo O O O O O O", "tags": "01111111100001010101110111110010001100111110011111000000000100001001011121112222112112211221212212122121211122121112112211112121121122212122222111111111111111111111111111", "positions_angstrom": [[6.223, 4.49, 6.549], [6.002, 4.64, 9.458], [5.859, 2.741, 13.523], [2.784, 5.914, 11.155], [5.443, 7.606, 11.046], [0.116, 6.928, 16.396], [0.76, 7.718, 11.249], [6.071, 8.839, 11.879], [7.364, 8.349, 12.724], [4.187, 0.811, 5.898], [7.568, 8.087, 6.0], [6.368, 3.982, 8.077], [7.666, 4.291, 5.801], [2.331, 7.374, 11.62], [9.73, 7.758, 7.481], [4.358, 2.686, 10.99], [4.166, 2.169, 8.092], [4.648, 0.002, 14.053], [9.373, 4.705, 7.735], [5.781, 1.132, 13.819], [4.386, 1.147, 10.433], [1.974, 4.595, 10.696], [4.89, 8.663, 6.353], [4.984, 9.345, 12.975], [3.328, 2.518, 18.74], [7.077, 5.761, 10.011], [6.569, 9.821, 10.73], [2.348, 3.838, 18.644], [3.679, 10.112, 8.192], [10.27, 10.38, 7.209], [7.362, 10.489, 9.461], [9.988, 9.17, 8.222], [6.169, 7.696, 6.809], [6.127, 0.39, 8.374], [5.942, 6.93, 9.673], [2.103, 6.617, 14.485], [9.416, 6.224, 5.451], [9.2, 7.764, 5.946], [9.553, 9.247, 13.973], [0.564, 6.999, 14.81], [3.01, 0.348, 13.968], [0.108, 1.95, 13.079], [1.283, 9.115, 10.45], [8.571, 9.499, 8.9], [10.389, 3.931, 8.748], [4.829, 5.793, 9.234], [8.048, 1.254, 10.12], [7.336, 3.116, 12.899], [0.866, 8.093, 17.288], [1.058, 4.203, 12.03], [9.216, 4.729, 6.105], [3.746, 9.859, 6.572], [6.428, 7.874, 8.432], [5.076, 3.48, 5.943], [2.205, 9.547, 6.031], [0.645, 10.102, 5.875], [0.906, 2.618, 6.206], [0.977, 9.071, 8.842], [0.717, 1.18, 5.403], [9.618, 3.498, 10.069], [3.995, 2.358, 6.472], [5.842, 6.102, 6.51], [2.51, 2.918, 6.08], [4.596, 0.791, 8.855], [5.676, 3.448, 10.457], [0.59, 2.769, 7.826], [10.373, 3.712, 5.529], [2.869, 8.688, 10.793], [10.183, 8.895, 5.18], [0.77, 10.361, 11.304], [4.507, 2.86, 12.584], [2.582, 7.514, 13.23], [9.77, 4.644, 22.998], [1.766, 2.695, 15.135], [2.93, 8.047, 17.638], [9.221, 7.809, 16.316], [1.022, 0.509, 23.291], [6.27, 8.417, 24.388], [2.766, 3.171, 24.39], [6.27, 9.891, 22.998], [4.593, 6.379, 21.066], [8.252, 4.441, 19.474], [6.27, 1.919, 22.805], [4.435, 0.395, 21.21], [2.321, 6.483, 18.814], [4.518, 1.874, 24.763], [1.02, 1.879, 24.763], [8.313, 0.388, 21.119], [6.179, 9.76, 17.192], [9.77, 3.173, 24.39], [2.772, 9.894, 23.004], [9.774, 9.035, 21.047], [6.267, 3.169, 24.389], [0.718, 0.539, 21.171], [1.02, 7.127, 24.763], [9.773, 8.422, 24.392], [10.085, 9.777, 17.188], [2.77, 1.921, 22.804], [0.632, 5.457, 16.938], [4.52, 0.507, 23.289], [4.518, 5.756, 23.283], [9.683, 1.466, 20.056], [6.273, 7.167, 22.801], [2.891, 6.83, 15.871], [8.016, 1.874, 24.761], [2.613, 10.303, 20.575], [4.757, 2.603, 19.498], [0.772, 5.089, 19.227], [8.021, 7.124, 24.757], [1.019, 5.76, 23.287], [6.568, 6.966, 20.608], [1.016, 4.321, 24.816], [7.814, 5.478, 21.148], [6.461, 5.432, 19.038], [6.608, 7.841, 18.646], [4.519, 4.315, 24.811], [2.694, 0.792, 16.026], [9.491, 5.863, 18.944], [9.776, 1.923, 22.806], [2.771, 8.42, 24.39], [8.064, 8.193, 20.908], [4.475, 5.396, 17.34], [7.737, 2.403, 19.644], [9.724, 1.468, 17.907], [8.018, 4.317, 24.812], [10.114, 3.469, 19.878], [9.772, 9.894, 23.003], [10.005, 9.87, 19.205], [3.441, 8.701, 19.597], [6.269, 4.641, 22.998], [2.724, 7.087, 20.715], [1.298, 8.579, 20.985], [4.522, 7.122, 24.756], [2.769, 7.171, 22.803], [9.781, 7.173, 22.804], [2.214, 4.995, 14.299], [8.019, 5.756, 23.285], [8.16, 10.244, 16.96], [2.767, 4.643, 23.001], [8.02, 0.505, 23.29], [4.522, 9.564, 24.815], [8.019, 9.566, 24.815], [1.022, 9.569, 24.82], [6.065, 1.333, 20.336], [9.978, 4.232, 14.391], [4.649, 10.301, 15.694], [2.984, 3.36, 10.515], [2.63, 9.97, 17.425], [0.752, 0.149, 15.714], [6.982, 6.01, 16.281], [5.898, 6.425, 17.544], [8.23, 8.088, 14.353], [8.36, 6.339, 14.15], [8.111, 1.927, 16.982], [8.855, 2.387, 11.531], [4.894, 8.025, 17.042], [1.131, 4.847, 9.36], [5.765, 3.705, 14.803], [6.408, 1.455, 16.978], [8.078, 3.742, 17.298], [7.748, 4.378, 14.982], [0.788, 10.404, 13.423], [2.693, 4.497, 16.503], [0.881, 3.505, 13.754], [3.484, 2.342, 17.087], [8.506, 2.117, 15.314], [1.21, 5.742, 21.066], [6.914, 8.683, 15.348], [2.444, 1.308, 19.327], [5.976, 10.444, 19.018]]}, "structure_after_r2SCAN": {"cell_angstrom": [10.5, 10.5, 30.0], "elements": "Si Si Si O O Si O Si O O O O O Si O Si O Si O O O Si O O Si O O O O O Si Si Si O Si Si O Si O O O O Si O Si O O O O O Si Si O O O Si Si O O O Si O O Si O O O O O O O O O O Hf O Hf Hf Hf O O Hf O O O O O O Hf Hf O Hf Hf O O Hf Hf O O Hf Hf Hf O O O Hf O Hf O Hf Hf O O O O O Hf O O Hf O O O O O O O O O O Hf O O O O O Hf O O Hf O O O Hf O O O O O O Mo Mo O Mo Yb O O O O O Yb Yb Yb Mo O O O O O O", "tags": "01111111100001010101110111110010001100111110011111000000000100001001011121112222112112211221212212122121211122121112112211112121121122212122222111111111111111111111111111", "positions_angstrom": [[6.223, 4.49, 6.549], [6.013, 4.623, 9.464], [5.882, 2.705, 13.503], [2.85, 5.85, 11.096], [5.513, 7.567, 11.047], [0.268, 6.796, 16.284], [0.852, 7.67, 11.233], [6.173, 8.795, 11.854], [7.51, 8.317, 12.633], [4.187, 0.811, 5.898], [7.568, 8.087, 6.0], [6.368, 3.982, 8.077], [7.666, 4.291, 5.801], [2.436, 7.322, 11.552], [9.73, 7.758, 7.481], [4.357, 2.66, 10.991], [4.166, 2.169, 8.092], [4.746, -0.076, 14.022], [9.373, 4.705, 7.735], [5.833, 1.09, 13.763], [4.401, 1.124, 10.436], [1.986, 4.558, 10.669], [4.89, 8.663, 6.353], [5.112, 9.256, 12.983], [3.518, 2.424, 18.646], [7.109, 5.733, 9.993], [6.595, 9.816, 10.715], [2.541, 3.741, 18.54], [3.679, 10.112, 8.192], [10.27, 10.38, 7.209], [7.368, 10.497, 9.446], [9.988, 9.17, 8.222], [6.169, 7.696, 6.809], [6.127, 0.39, 8.374], [5.977, 6.906, 9.66], [2.263, 6.517, 14.386], [9.416, 6.224, 5.451], [9.2, 7.764, 5.946], [9.694, 9.162, 13.923], [0.72, 6.896, 14.697], [3.11, 0.253, 13.933], [0.202, 1.897, 13.031], [1.35, 9.072, 10.427], [8.571, 9.499, 8.9], [10.389, 3.931, 8.748], [4.851, 5.783, 9.228], [8.054, 1.264, 10.106], [7.358, 3.096, 12.874], [1.022, 7.972, 17.159], [1.07, 4.19, 12.011], [9.216, 4.729, 6.105], [3.746, 9.859, 6.572], [6.428, 7.874, 8.432], [5.076, 3.48, 5.943], [2.205, 9.547, 6.031], [0.645, 10.102, 5.875], [0.906, 2.618, 6.206], [0.977, 9.071, 8.842], [0.717, 1.18, 5.403], [9.643, 3.48, 10.071], [3.995, 2.358, 6.472], [5.842, 6.102, 6.51], [2.51, 2.918, 6.08], [4.596, 0.791, 8.855], [5.666, 3.438, 10.46], [0.59, 2.769, 7.826], [10.373, 3.712, 5.529], [2.947, 8.631, 10.702], [10.183, 8.895, 5.18], [0.872, 10.318, 11.297], [4.514, 2.838, 12.588], [2.753, 7.433, 13.15], [9.953, 4.497, 22.824], [1.902, 2.603, 15.058], [3.083, 7.927, 17.53], [9.37, 7.674, 16.204], [1.204, 0.362, 23.117], [6.453, 8.27, 24.214], [2.949, 3.023, 24.216], [6.453, 9.744, 22.825], [4.771, 6.243, 20.915], [8.43, 4.301, 19.328], [6.452, 1.771, 22.632], [4.61, 0.266, 21.054], [2.468, 6.368, 18.675], [4.701, 1.727, 24.589], [1.203, 1.732, 24.589], [8.505, 0.237, 20.978], [6.344, 9.649, 17.121], [9.952, 3.025, 24.217], [2.954, 9.747, 22.831], [9.958, 8.887, 20.905], [6.45, 3.022, 24.216], [0.896, 0.396, 21.01], [1.203, 6.98, 24.59], [9.956, 8.274, 24.218], [10.232, 9.638, 17.085], [2.953, 1.774, 22.631], [0.811, 5.329, 16.813], [4.702, 0.36, 23.116], [4.7, 5.608, 23.11], [9.852, 1.331, 19.934], [6.456, 7.02, 22.627], [3.053, 6.725, 15.77], [8.198, 1.727, 24.588], [2.792, 10.168, 20.43], [4.954, 2.506, 19.393], [0.939, 4.953, 19.102], [8.204, 6.977, 24.583], [1.202, 5.613, 23.114], [6.753, 6.836, 20.473], [1.199, 4.174, 24.643], [7.993, 5.339, 20.995], [6.654, 5.321, 18.904], [6.768, 7.742, 18.541], [4.701, 4.168, 24.638], [2.826, 0.683, 15.993], [9.661, 5.725, 18.8], [9.959, 1.776, 22.633], [2.953, 8.272, 24.216], [8.25, 8.045, 20.786], [4.629, 5.307, 17.236], [7.916, 2.284, 19.566], [9.872, 1.343, 17.784], [8.201, 4.169, 24.639], [10.293, 3.333, 19.713], [9.955, 9.746, 22.83], [10.176, 9.729, 19.07], [3.621, 8.562, 19.477], [6.452, 4.494, 22.824], [2.903, 6.949, 20.567], [1.476, 8.442, 20.845], [4.704, 6.975, 24.583], [2.951, 7.024, 22.63], [9.963, 7.026, 22.63], [2.355, 4.892, 14.202], [8.201, 5.609, 23.112], [8.312, 10.115, 16.878], [2.95, 4.496, 22.828], [8.202, 0.358, 23.116], [4.705, 9.417, 24.641], [8.201, 9.418, 24.642], [1.205, 9.422, 24.646], [6.239, 1.231, 20.245], [10.089, 4.152, 14.414], [4.762, 10.196, 15.651], [2.971, 3.3, 10.506], [2.733, 9.848, 17.36], [0.885, 0.059, 15.647], [7.146, 5.899, 16.176], [6.06, 6.322, 17.442], [8.367, 7.984, 14.254], [8.464, 6.232, 14.015], [8.258, 1.79, 16.852], [8.892, 2.365, 11.529], [5.042, 7.929, 16.961], [1.139, 4.841, 9.34], [5.825, 3.649, 14.796], [6.552, 1.307, 16.844], [8.216, 3.603, 17.194], [7.851, 4.275, 14.905], [0.89, 10.371, 13.404], [2.883, 4.39, 16.396], [0.981, 3.44, 13.724], [3.648, 2.231, 16.993], [8.615, 1.99, 15.17], [1.392, 5.604, 20.92], [7.06, 8.577, 15.262], [2.646, 1.204, 19.226], [6.17, 10.352, 18.92]]}, "run_times": ["melt and quench of 2 cells with the learned potential PET-MAD, 64 runs (170 atoms): 2,215 to 4,688 s each on 4 vCPUs (AMD EPYC, Intel Xeon).", "r²SCAN relaxation in VASP, 128 runs (170 atoms): 1,305 to 7,396 s each on 16 vCPUs (AMD EPYC, Intel Xeon).", "HSE06 single point in VASP, 4 runs (170 atoms): 1,923 to 3,424 s each on 16 vCPUs (AMD EPYC, Intel Xeon)."]}